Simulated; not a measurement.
{"film": "Cu", "face": "Cu(111)", "precursor": "Cu(acac)2", "co_reactants": ["H2"], "abbreviations": {"Hacac": "acetylacetone (enol), C5H8O2", "acac": "acetylacetonate, C5H7O2"}, "about": "A calculated cycle of thermal atomic layer deposition (ALD), in growth on one face of the film itself, so it says nothing of nucleation on another material. Its values are calculated, and use a measurement only where they say so. The precursor and the process may never have been tried, and volatility wasn't calculated. * marks an adsorbed species, (g) a gas and (s) a solid. Formulas show which atoms are joined, and no multiple bonds.", "caveat": "In rev-vdW-DF2's tests of this slab with Cl, CO and an adatom, a finer k-mesh than the energies' moved an energy of adsorption by up to 0.02 eV (1.4%), a wider cell (where the site was the same) by 0.03 eV (2.2%), and more held layers by 0.04 eV (3.0%), where the percentages are of those energies' mean size.", "series": ["Thermal ALD on Cu(111) with H2, in which the metal's precursor changes", "Thermal ALD on Cu(111) from Cu(acac)2, in which the co-reactant changes", "Thermal ALD from Cu(acac)2 and H2, in which the film or its face changes"], "conditions": "Cu(acac)2 at 10 Pa for 2 s, then H2 at 100 Pa for 10 s, each followed by 5 s in vacuum.", "method": {"slab": "The slab was cut from the crystal at rev-vdW-DF2's lattice (a = 3.608 Å), and is 6.2 Å thick, with its lowest 50% of atoms held.", "dft": "Plane-wave PAW DFT in our DFT code. Each adsorbed fragment and each step was calculated alone on a slab about 11 to 14 Å wide. Learned potentials proposed poses and paths, and rev-vdW-DF2 gave the structures and the adsorbates' harmonic vibrations. r²SCAN+rVV10, optB88-vdW and RPBE are single points on those. optB88-vdW is close kin to rev-vdW-DF2, so their agreement shows little. RPBE has no dispersion, and can leave a molecule unbound on those structures, which acts as a false barrier to its landing, so its kinetics means little for bulky precursors.", "network": "The steps were listed by rule: the loss of each ligand, the scissions of small fragments, chosen transfers of H and of ligands, and the ways to volatile products. A step outside that list may be faster. A metal complex or silane that any of our cycles doses is taken only in the pose in which it lands, even where a step makes it on the face. Some have a form that is lower by 0.2 to about 2 eV, so such a step can be far too slow. A larger ligand breaks down only by the one or two routes that a rough search with the learned potential PET-MAD found easiest, and takes H in one order. That choice matters: for one Ru precursor, adding other cycles' carbon fragments cut the growth 7 to 600 times, and the precursor's own deposition thousands of times.", "rates": "Harmonic transition-state theory, on the adsorbates' own modes less a saddle's lowest, with those under 50 cm⁻¹ raised to that, and ideal gases with their full entropy. There's no tunnelling, and equivalent paths count once. Diffusion and a molecule's landing in its adsorbed state are assumed to have no barrier. An atom joins or leaves a solid, with no barrier, as a bare adatom. On a flat face a lone one usually lies well above the solid, so the last ligand may leave more easily at a real step or island. A metal atom can also do so with one of the face's O, as at a kink, and in a further run with one halogen. Either can give etching, which may or may not be real. Where DFT's layers of a compound film's own elements, or of Al or Zn, gather into islands, atoms also pass straight between those and the solids, which can speed etching as well as growth, though a step's values are a lone adatom's. Other atoms first have to leave theirs.", "simulation": "Our own mean-field rate equations, with 15 sites a nm² and nothing fitted to measurements, ran from the clean face for up to 100 cycles. Residues can go on building up for thousands, so even a growth that isn't marked as still changing may later fall, or stop. By-products never return, one with a metal, Si or B but no C or H leaves no faster than its vapour pressure in that functional allows (where it isn't also a reactant, and the calculated solids and 100 Pa of O2 can make it up; RPBE's is often many powers of ten above the others', and can give false etching), and the face keeps its structure. In a cycle, residues stay on top and block the face, and a solid that their chemical potentials favour is only noted. The precursor was also run by itself, on the steps that all its cycles on this face share, and once more with its metal's carbides, nitrides, oxides and phosphides free to grow and one atomic layer of the film within reach. Any carbon of its own can also become graphite, with no barrier, in a third such run, and in no other. In those three its own O, and its N except on a nitride, are crowded as its other fragments are. No other solid has a surface of its own, so the model can miss the growth of an oxide that ends a real window. The cycles ended sooner only where they repeated exactly, or were very slow to integrate. Any others are marked as still changing if their deposit varied by over 5% plus 0.005 atoms a nm² in the last 30, unless they swing. A swing's mean can depend on the time steps. Bare foreign adatoms that are under 1e-20 a site name no solid, unless the face also holds islands of them, or bare carbon chains.", "crowding": "A fragment's binding weakens as in DFT's layers of it, or of one with the same two or more atoms other than H, and steeply beyond the densest, which a small cell can make too sharp for a large ligand. Any other, and NH3, is raised by the layer's spreading pressure times its van der Waals footprint, and if it's volatile by at most its binding. Any attraction in DFT's layers is left out, unless single atoms gather into islands. A gas with a calculated vapour pressure counts as volatile above 1e-4 Pa, a sharp switch that can itself start or stop the growth. Only this cycle's own layers lend their curves, so another cycle on this face may crowd the same fragment differently. A molecule that may lie on top of the layer takes almost no room, so one that evaporates slowly can pile up past a layer. A metal complex's saddle is raised as its reactants are, and any other by the mean of its two sides. There are no hydrogen bonds between unlike species, so NH3 and H2O are hindered too much. In 5678 of our rev-vdW-DF2 calculations of a fragment or a saddle in a layer of another, made after this rule was chosen, the mean rise was 0.52 eV, and 0.80 eV by this rule, whose mean error was 0.50 eV (77% of the rises' mean size). 40% of those layers were of O, CO, Cl or F, and 75% on pure metals. A full layer can jam, since a step's products need their whole size in it, which can give a false lack of growth. Growth can be very sensitive to those sizes: making one residue 7% smaller cut one cycle's a hundredfold, and giving fragments that differ only in H their own sizes, in place of one, moved some onsets by over 200 K, in several functionals alike. The model also assumes that H crowds only H, that bare metal atoms crowd only each other, that a co-reactant's own O, N, halogen, Si, B, Al or Zn species crowd only each other (but for O beside a halide or oxide precursor), and that all the rest crowd each other. In DFT's layers those groups do crowd each other. The assumption stands in for a real layer's defects and for reactions on top of it, so the groups' amounts can add up to more than a real face holds. One further run has a single group. Where a layer was calculated in two cells, and its lone fragment binds more strongly in the wider one than in the narrower, that gain is left out, as is any smaller repulsion."}, "checks_against_measurements": ["This model missed our pass mark against published processes (70% of each outcome right, and temperatures within 50 K, better than guessing their median and 75% in order). So did an earlier version, whose cases guided its changes. It ran at its own doses, on flat faces, and is fitted to no case, but wasn't built blind to any. Growth counted, self-limited or not, at any temperature that the paper tried, unless one foreign solid stayed favoured. The figures are rev-vdW-DF2's. Its new cases are too few for a pass. Of 6 processes that grew the metal, it grew it in 3, but all of those are just old cases with one more dose. In 6 that grew an oxide or a nitride, it grew no metal, but nothing else either. For 7 precursors, its temperatures of decomposition were a mean 219 K from the published ones (42% of the absolute temperature; +162 K with its sign), or 120 K (23%; +40 K) if their carbon can become graphite, against 85 K for guessing their median. Many of the published ones are only upper bounds, and one is disputed. On the old cases, which are no test of the changes, it grew the metal in 19 of the 24 that did (RPBE in 4, and rev-vdW-DF2 in 2 if every adsorbate crowds every other), and wrongly in 3 of the 11 that didn't. It was off by 78 K (16%; +58 K) in 18 lowest reported temperatures of growth, against 47 K for guessing, and by 267 K (50%; +255 K) in 8 of decomposition, or 126 K (24%; +37 K) with graphite, against 86 K. Temperatures outside 50 to 650 °C count as those ends, and without graphite 9 of the 15 precursors didn't decompose below 650 °C. Most of the processes that grew the metal burn the ligands of Ru, Rh or Ir, and none confirms the model's growth from a chloride, or of a silicide or an aluminide.", "The model also missed our pass mark on published processes for Co, Cu, Ni, Pt, W and four nitrides, with no silicide or aluminide among them. They were listed beforehand, but the model was then changed after runs on closely related cycles, and a few weren't calculated. In rev-vdW-DF2 it grew the metal in 13 of 15 that did (7 if every adsorbate crowds every other, and 4 in RPBE), though two of those were only a Cu precursor's own decomposition. The count stayed at 13 until more of nitrogen's steps were added, which made it 14, but that came after these results had been seen, so the gain is no test. It grew the metal in just 2 of 12 more that had been set aside as poorer tests. It grew a conducting nitride in 2 of 10 that did, and only from 450 °C. Of 28 that gave an oxide, another nitride or nothing, it wrongly grew the conductor in 11 (4 with that crowding), and nothing in 14. With O₂ or O₃ as the only co-reactant, all 12 processes of Co, Cu, Ni and W really gave oxides, but it gave the metal in 7. It was off by a mean 122 K (23% of the absolute temperature; +89 K with its sign) in 11 lowest reported temperatures of growth, most of all on the nitrides, against 79 K for guessing their median. In 11 temperatures of decomposition, many only bounds and none on Cu or Ni, it was off by 264 K (51%; +264 K), or 135 K (26%; +84 K) with graphite, against 66 K. Those figures count as 650 °C the 2 that didn't grow below that, and the 7 that didn't decompose (1 with graphite).", "Against the tabulated enthalpies of 26 whole reactions of 12 precursors (halides, carbonyls and RuO₄), for each molecule of precursor, the mean absolute error was 1.57 eV (47% of the mean size) in rev-vdW-DF2, 1.59 (47%) in r²SCAN+rVV10, 1.94 (57%) in optB88-vdW and 1.76 (52%) in RPBE. Every one was too far uphill in every method, so the methods' spread doesn't show this error. VASP repeated three of them in all but RPBE, and was a further 0.05 to 0.36 eV uphill (2% to 13% of the error). In rev-vdW-DF2, 93 differences between them of over 0.3 eV (5.1 on average) were 15% off, and 95% had the right sign. So rev-vdW-DF2 missed our pass mark (0.5 eV and 15%). For 3 that burn two precursors' ligands, the mean absolute error was 5.53 eV (8.9% of the mean size) in rev-vdW-DF2, 4.46 (7.1%) in r²SCAN+rVV10, 5.67 (9.1%) in optB88-vdW and 4.88 (7.8%) in RPBE. So rev-vdW-DF2 missed our pass mark (the same).", "Against 15 barriers of small molecules on Ru, Rh, Ir and NiAl, derived from measurements (three are those of functionals that match molecular beams, one of them RPBE), the mean absolute error was 0.41 eV (46% of the mean size) in rev-vdW-DF2, 0.50 (55%) in r²SCAN+rVV10, 0.35 (39%) in optB88-vdW and 0.16 (18%) in RPBE. On average rev-vdW-DF2 put the 7 from the gas 0.56 eV (77%) too low, the 5 splittings on the surface 0.29 eV (31%) too low and the 3 recombinations 0.28 eV (22%) too high. In rev-vdW-DF2, 29 differences between them of over 0.2 eV (0.87 on average) were 58% off, and 86% had the right sign. So rev-vdW-DF2 missed our pass mark (0.2 eV and 25%, with differences under 50% off and 85% right in sign). RPBE met it. Trends between faces are barely tested. No measured case had a halogen, a precursor or a large ligand, or was on Mo or a silicide.", "Against 9 binding energies of H, O and small molecules on Ru, Rh and Ir, derived from measurements, the mean absolute error was 0.33 eV (29% of the mean size) in rev-vdW-DF2, 0.49 (43%) in r²SCAN+rVV10, 0.33 (29%) in optB88-vdW and 0.29 (25%) in RPBE. In rev-vdW-DF2, all of them were too strong. RPBE's error is mostly that of NH₃ and two alkanes, which it binds too weakly or not at all. In rev-vdW-DF2, 7 differences between them of over 0.2 eV (0.61 on average) were 25% off, and 100% had the right sign. So rev-vdW-DF2 missed our pass mark (0.2 eV and 25%, with differences under 50% off and 85% right in sign). Trends between faces are barely tested. No measured case had a halogen, a precursor or a large ligand, or was on Mo or a compound."], "this_network": {"fragments": 53, "steps": {"with a saddle": 77, "with an estimated top": 1}, "layers": 11}, "how_steps_are_given": "Each functional's list is the reaction energy and the barrier (electronic, in eV), and log10 of the rate constant per second at 200, 300 and 400 °C. All are for the bare face, and count from reactants that lie apart, so crowding changes them. A rate is the constant times each reactant's coverage, and a landing's is for one site at its dose's pressure. The bonds and the prefactor are rev-vdW-DF2's, and the prefactor goes with the electronic barrier at 300 °C. The lists of fastest steps rank only scissions, chosen transfers and desorption, and not additions or most other reverse steps, which may be faster.", "cycle": {"simulation": "rev-vdW-DF2's at 275 °C", "outcome": "self-limited growth", "its last cycle's balance for each Cu atom, to two figures, without traces but with side reactions, which an endless supply of gas can make huge": "Cu(acac)2(g) + H2(g) → Cu(s) + 0.86 Hacac(g) + 0.51 CH3C(CH2)OH(g) + 0.63 CH3CCH(g) + 1.1 CH2CO(g) + 0.63 H2O(g)", "route": "One closed route along that cycle's net flows, for one unit of Cu. Others run beside it, so its net reaction needn't be the balance.", "net": {"reaction": "Cu(acac)2(g) + H2(g) → Cu(s) + 2 Hacac(g)", "electronic energy, and free energy at 200, 300 and 400 °C with each gas at 1 bar, in eV": {"rev-vdW-DF2": [-1.27, -1.31, -1.34, -1.37], "r²SCAN+rVV10": [-1.03, -1.07, -1.11, -1.13], "optB88-vdW": [-1.07, -1.11, -1.14, -1.17], "RPBE": [-1.18, -1.22, -1.26, -1.28]}, "agreement": "The functionals agree on the sign at 300 °C, where they differ by up to 0.23 eV, or 19% of its mean size.", "by_other_methods": {"about": "Enthalpy at 298 K, partly from measurement. The gases and the solid's free atoms are in each method, in Gaussians, with rev-vdW-DF2's vibrations. The atoms condense by their elements' measured enthalpies of sublimation (CRC Handbook, 2000), and a compound forms from its elements in rev-vdW-DF2. It has no spin–orbit coupling, whose lowering of a heavy atom would put deposition further downhill. No rate or simulation uses it. Against the tabulated enthalpies of 12 reductions of gaseous halides and oxides by H₂, the mean absolute error was 0.46 eV (20% of the mean size) in ωB97M-V, 0.55 (23%) in ωB97M(2) and 0.35 (15%) in CCSD(T). So ωB97M-V missed our pass mark (0.5 eV and 15%). On the 26 reactions by which the slabs' methods were checked, the mean absolute error was 0.72 eV (21% of the mean size) in ωB97M-V, 0.85 (25%) in ωB97M(2) and 0.32 (9.4%) in CCSD(T). On the 3 that burn ligands, the mean absolute error was 1.68 eV (2.7% of the mean size) in ωB97M-V, 1.68 (2.7%) in ωB97M(2) and 0.32 (2.1%) in CCSD(T) (on the 1 that gave a value). No scored case had Rh or Ir.", "enthalpy_at_25_°C_eV": {"ωB97M-V": -0.87, "ωB97M(2)": -0.95}}}, "doses": [{"dose": "Cu(acac)2", "sum": "Cu(acac)2(g) + 2 H* → Cu(s) + 2 Hacac(g)", "steps": [{"step": "Cu(acac)2(g) → Cu(acac)2*", "rev-vdW-DF2": [-1.55, 0.0, 3.7, 3.7, 3.6], "r²SCAN+rVV10": [-2.0, 0.0, 3.7, 3.7, 3.6], "optB88-vdW": [-1.8, 0.0, 3.7, 3.7, 3.6], "RPBE": [0.94, 0.94, -11.4, -9.6, -8.2]}, {"step": "Cu(acac)2* → Cu(acac)* + acac*", "rev-vdW-DF2": [-0.04, 0.1, 11.4, 11.6, 11.7], "r²SCAN+rVV10": [-0.05, 0.1, 11.4, 11.6, 11.8], "optB88-vdW": [0.02, 0.11, 11.3, 11.5, 11.7], "RPBE": [-0.54, 0.0, 13.0, 13.1, 13.1], "bonds_at_the_saddle": "Cu–O 2.41 Å", "log10_prefactor": 12.5}, {"step": "Cu(acac)* → Cu* + acac*", "rev-vdW-DF2": [0.57, 0.67, 5.7, 7.0, 7.8], "r²SCAN+rVV10": [0.52, 0.65, 5.9, 7.1, 7.9], "optB88-vdW": [0.53, 0.62, 6.3, 7.4, 8.2], "RPBE": [0.96, 1.08, 1.3, 3.3, 4.7], "bonds_at_the_saddle": "Cu–O 2.54 Å", "log10_prefactor": 12.8}, {"step": "acac* + H* → Hacac*", "times": "2", "rev-vdW-DF2": [-0.1, 0.94, 4.2, 5.8, 7.0], "r²SCAN+rVV10": [0.28, 1.18, 1.6, 3.7, 5.2], "optB88-vdW": [-0.1, 0.99, 3.6, 5.4, 6.6], "RPBE": [-0.41, 1.01, 3.3, 5.1, 6.4], "bonds_at_the_saddle": "O–H 1.42 Å", "log10_prefactor": 14.1}, {"step": "Hacac* → Hacac(g)", "times": "2", "rev-vdW-DF2": [0.58, 0.58, 10.8, 11.7, 12.3], "r²SCAN+rVV10": [0.81, 0.81, 8.3, 9.7, 10.6], "optB88-vdW": [0.73, 0.73, 9.2, 10.4, 11.2], "RPBE": [-0.42, 0.0, 13.0, 13.1, 13.1], "log10_prefactor": 16.8}, {"step": "Cu* → Cu(s)", "reaction_energy_eV": {"rev-vdW-DF2": -0.81, "r²SCAN+rVV10": -0.97, "optB88-vdW": -0.76, "RPBE": -0.7}}]}, {"dose": "H2", "sum": "H2(g) → 2 H*", "steps": [{"step": "H2(g) → H2*", "rev-vdW-DF2": [-0.04, 0.0, 5.8, 5.7, 5.7], "r²SCAN+rVV10": [-0.05, 0.0, 5.8, 5.7, 5.7], "optB88-vdW": [-0.05, 0.0, 5.8, 5.7, 5.7], "RPBE": [0.02, 0.02, 5.8, 5.7, 5.7]}, {"step": "H2* → 2 H*", "rev-vdW-DF2": [-0.37, 0.55, 4.8, 5.6, 6.2], "r²SCAN+rVV10": [-0.67, 0.33, 7.1, 7.5, 7.7], "optB88-vdW": [-0.27, 0.67, 3.5, 4.6, 5.3], "RPBE": [-0.19, 0.75, 2.7, 3.9, 4.7], "bonds_at_the_saddle": "H–H 1.00 Å", "log10_prefactor": 10.4}]}]}, "competing_reactions": {"fastest_steps_of_each_reactant_and_ligand": {"Cu(acac)2*": [{"step": "Cu(acac)2* → Cu(acac)* + acac*", "values": "as above"}, {"step": "Cu(acac)2* + H* → Cu(acac)* + Hacac*", "note": "Its top is the highest of several saddles.", "rev-vdW-DF2": [-0.14, 0.66, 5.8, 7.0, 7.9], "r²SCAN+rVV10": [0.23, 0.85, 3.8, 5.3, 6.4], "optB88-vdW": [-0.08, 0.69, 5.5, 6.7, 7.6], "RPBE": [-0.96, 0.73, 5.1, 6.4, 7.4], "bonds_at_the_saddle": "Cu–O 2.03 Å, O–H 1.48 Å", "log10_prefactor": 12.8}, {"step": "Cu(acac)2* → Cu(acac)2(g)", "rev-vdW-DF2": [1.55, 1.55, 1.6, 4.4, 6.4], "r²SCAN+rVV10": [2.0, 2.0, -3.2, 0.4, 2.9], "optB88-vdW": [1.8, 1.8, -1.0, 2.2, 4.5], "RPBE": [-0.94, 0.0, 13.0, 13.1, 13.1], "log10_prefactor": 18.0}], "H2*": [{"step": "H2* → H2(g)", "rev-vdW-DF2": [0.04, 0.04, 11.2, 11.1, 11.0], "r²SCAN+rVV10": [0.05, 0.05, 11.1, 11.1, 11.0], "optB88-vdW": [0.05, 0.05, 11.1, 11.0, 11.0], "RPBE": [-0.02, 0.0, 11.9, 11.6, 11.5], "log10_prefactor": 11.4}, {"step": "H2* → 2 H*", "values": "as above"}], "acac*": [{"step": "acac* → CH3C(O)CHC(CH2)O* + H*", "rev-vdW-DF2": [0.44, 1.16, 1.4, 3.2, 4.5], "r²SCAN+rVV10": [0.18, 1.05, 2.5, 4.1, 5.3], "optB88-vdW": [0.57, 1.29, -0.1, 2.0, 3.5], "RPBE": [0.95, 1.57, -3.0, -0.4, 1.4], "bonds_at_the_saddle": "C–H 1.68 Å", "log10_prefactor": 13.4}, {"step": "acac* → CH3C(CH)O* + CH3CO*", "rev-vdW-DF2": [1.1, 1.28, -0.8, 1.4, 3.1], "r²SCAN+rVV10": [1.03, 1.26, -0.6, 1.6, 3.2], "optB88-vdW": [1.2, 1.38, -1.9, 0.6, 2.3], "RPBE": [1.09, 1.5, -3.2, -0.5, 1.4], "bonds_at_the_saddle": "C–C 2.19 Å", "log10_prefactor": 12.7}]}, "the_precursor_alone": {"about": "One dose and purge of the precursor on the clean face at 400 °C, in rev-vdW-DF2's simulation.", "gases_given_off_less_taken_up_per_nm2": {"CH2CO(g)": 6.4, "Cu(acac)2(g)": -5.8, "Hacac(g)": 5.2, "H2O(g)": 2.4, "CH3CCH(g)": 2.2, "H2(g)": 0.94, "CO(g)": 0.016}, "left_on_each_nm2": {"CH3C(C)O*": 2.9, "CH2CC*": 1.2, "O*": 1.1, "CH3CC*": 0.085, "CH3C(CH)O*": 0.054}, "one_of_its_routes": "Cu(acac)2(g) → Cu(s) + 4/3 Hacac(g) + 2/3 CH3C(C)O* + 2/3 CH2CO(g)", "steps": [{"step": "Cu(acac)2(g) → Cu(acac)2*", "values": "as above"}, {"step": "Cu(acac)2* → Cu(acac)* + acac*", "values": "as above"}, {"step": "Cu(acac)* → Cu* + acac*", "values": "as above"}, {"step": "acac* → CH3C(O)CHC(CH2)O* + H*", "times": "2/3", "values": "as above"}, {"step": "CH3C(O)CHC(CH2)O* → CH3C(CH)O* + CH2CO*", "times": "2/3", "rev-vdW-DF2": [1.32, 1.32, 0.9, 3.3, 5.0], "r²SCAN+rVV10": [1.51, 1.53, -1.4, 1.4, 3.3], "optB88-vdW": [1.31, 1.31, 1.2, 3.5, 5.2], "RPBE": [0.72, 0.98, 4.5, 6.2, 7.5], "bonds_at_the_saddle": "C–C 2.54 Å", "log10_prefactor": 14.9}, {"step": "CH3C(CH)O* → CH3C(C)O* + H*", "times": "2/3", "rev-vdW-DF2": [0.83, 1.45, -0.7, 1.8, 3.5], "r²SCAN+rVV10": [0.8, 1.48, -1.0, 1.5, 3.3], "optB88-vdW": [0.87, 1.5, -1.2, 1.3, 3.1], "RPBE": [0.86, 1.53, -1.5, 1.1, 2.9], "bonds_at_the_saddle": "C–H 1.86 Å", "log10_prefactor": 14.5}, {"step": "acac* + H* → Hacac*", "times": "4/3", "values": "as above"}, {"step": "Hacac* → Hacac(g)", "times": "4/3", "values": "as above"}, {"step": "CH2CO* → CH2CO(g)", "times": "2/3", "rev-vdW-DF2": [0.39, 0.39, 12.1, 12.6, 13.0], "r²SCAN+rVV10": [0.55, 0.55, 10.4, 11.2, 11.8], "optB88-vdW": [0.42, 0.42, 11.7, 12.3, 12.7], "RPBE": [-0.16, 0.0, 13.0, 13.1, 13.1], "log10_prefactor": 16.0}, {"step": "Cu* → Cu(s)", "values": "as above"}]}, "by_thermodynamics": {"about": "Each reactant's most favourable overall reaction by itself or with the film, whatever its rate, among the calculated solids and this network's gases, by rev-vdW-DF2's free energy at 300 °C.", "Cu(acac)2": {"reaction": "Cu(acac)2(g) → Cu(s) + 9/2 C(s) + 2 CO2(g) + 7/2 CH4(g)", "electronic energy, and free energy at 200, 300 and 400 °C with each gas at 1 bar, in eV": {"rev-vdW-DF2": [-3.47, -6.43, -6.98, -7.52], "r²SCAN+rVV10": [-3.21, -6.17, -6.73, -7.27], "optB88-vdW": [-3.44, -6.4, -6.96, -7.5], "RPBE": [-3.61, -6.57, -7.13, -7.67]}, "agreement": "The functionals agree on the sign at 300 °C, where they differ by up to 0.40 eV, or 6% of its mean size."}, "H2": "none"}, "decomposition_in_the_gas": {"method": "Single points in Gaussian bases in our DFT code, on PBE0-D3(BJ) structures, for the single steps that a search with the learned potential OrbMol-v2 found likeliest. Saddles have transition-state theory's rates, and bonds that break without one a ceiling, from rejoining at every collision. The rates are for 10 Pa of the vapour in 100 Pa of N2, and are forward ones alone, so less is lost where the products rejoin. Surfaces, chains and routes of several steps aren't counted, and can be far faster. Against 5 measured rates of silanes' and aluminium alkyls' eliminations at high pressure, the rates were off by a mean factor of 18.1 in ωB97M-V, 19.8 in PBE0-D3(BJ) and 86.0 in r²SCAN-D4. As free-energy barriers, in ωB97M-V, 8 differences between them of over 0.2 eV (0.68 on average) were 29% off, and 100% had the right sign. So ωB97M-V missed our pass mark (tenfold, with differences under 50% off and 85% right in sign). No transition metal's rate was checked, nor the slowing at low pressure. These rates aren't in the simulation.", "Cu(acac)2": {"fastest_at_400_°C": "Cu(acac)2 → Cu(acac) + acac", "log10 of a ceiling on the calculated channels' forward rate per second at 200, 300 and 400 °C": {"ωB97M-V": [-11.2, -6.0, -2.1], "PBE0-D3(BJ)": [-11.6, -6.8, -3.0], "r²SCAN-D4": [-8.2, -4.2, -1.4], "ωB97M(2)": [-9.2, -4.1, -0.4]}}, "H2": {"fastest_at_400_°C": "H2 → 2 H", "log10 of a ceiling on the calculated channels' forward rate per second at 200, 300 and 400 °C": {"ωB97M-V": [-39.8, -31.6, -25.8], "PBE0-D3(BJ)": [-38.0, -30.1, -24.5], "r²SCAN-D4": [-39.4, -31.3, -25.6], "ωB97M(2)": [-39.8, -31.6, -25.8], "CCSD(T)": [-40.2, -31.9, -26.1]}}}}, "simulated_growth": {"about": "Simulated every 25 °C. Growth is the metal's atoms a nm² in the last cycle, and counts from 0.15. It's unlimited, as in chemical vapour deposition, if it's over 30 or if a dose of the precursor by itself still deposits over a quarter as much after 200 to 1,900 s of it, on the shared steps, which lack any traps or routes that this cycle's add. That deposit may then still be changing, by tenfold or more. What one reactant deposits otherwise is named at about that share, and etching is a net loss of the metal. Such rates assume an endless supply of gas. Self-limited growth needn't be saturated, since the cycle may clear the residues that stop a reactant by itself. A window is where growth is self-limited, the metal's share of the deposit is within 9 at.% of the film's, the precursor doesn't go on depositing with its residues, and no foreign solid is named. One is named only if it's favoured at the end of every dose (in unlimited growth, of the precursor's), among the elements and the incomplete set of compounds, nearly all binary, that were calculated. The face also has to hold over one atom a nm² of each of its foreign elements, even if only in whole ligands, so a solid may be favoured within a window too. Of several, the one that gains most for each of its atoms is named, though another may be more stable. All four functionals put every checked deposition from a halide, a carbonyl or RuO4 too far uphill, by about half of its enthalpy's mean size, so a lack of growth, or etching, may be false even where they agree.", "doubt": "As the precursor lands, a ligand already lets go of much of its hold on the metal, so its binding includes that, and its first barriers aren't those of the whole molecule. Whether a search finds such a form is partly chance, and can make similar precursors' binding differ by over 2 eV. The precursor's carbon has no sink in the model's main runs, so any that stays shuts the face, and limits the growth by assumption. A lack of deposition by the precursor alone, or a window's upper end, is therefore no sign that it's stable. In the other limit, if its carbon can also become graphite with no barrier, which may be too easy, the precursor alone first goes on depositing at 450 °C in rev-vdW-DF2. Only bare C atoms and chains become graphite, so any other fragments can jam the face, and delay that by over 100 K. ", "rev-vdW-DF2": {"outcomes": {"50 to 125 °C": "self-limited growth", "150 to 225 °C": "no growth of Cu", "250 to 650 °C": "self-limited growth"}, "°C": [100, 150, 200, 250, 300, 350, 400], "Cu in a cycle": [1.3, 0.089, 0.066, 0.33, 3.3, 5.5, 5.8], "Cu from the precursor alone, with no sink for its carbon": [0, 0.023, 0, 0, 0, 0.013, 0], "Cu from the precursor alone, if its residues can form solids, and its carbon graphite, with no barrier": [0, 0.023, 0, 0, 0, 0.013, 0], "still_changing_in_the_last_cycle": "125 to 150 °C", "earlier_cycles_that_did_grow_where_the_last_doesn't,_if_ten_or_more": {"150 °C": 66}, "C left in broken ligands by its first dose": [0.7, 4.1, 11, 17, 17, 14, 13]}, "r²SCAN+rVV10": {"outcomes": {"50 to 75 °C": "no growth of Cu", "100 to 200 °C": "self-limited growth", "225 to 250 °C": "no growth of Cu", "275 to 650 °C": "self-limited growth"}, "°C": [100, 150, 200, 250, 300, 350, 400], "Cu in a cycle": [0.4, 1.5, 0.24, 0.14, 2.0, 3.1, 3.2], "Cu from the precursor alone, with no sink for its carbon": [0, 0, 0.015, 0, 0, 0, 0.0055], "Cu from the precursor alone, if its residues can form solids, and its carbon graphite, with no barrier": [0, 0, 0.015, 0, 0, 0, 0.0079], "still_changing_in_the_last_cycle": "175 to 200 °C", "earlier_cycles_that_did_grow_where_the_last_doesn't,_if_ten_or_more": {"225 °C": 13}, "C left in broken ligands by its first dose": [6.8, 13, 16, 13, 17, 17, 16], "at_75_°C_where_the_cycles_give_no_growth": {"left_on_each_nm2": {"acac*": 2.9, "H*": 1.7, "CH3C(O)CHC(CH2)O*": 0.29}, "most_limiting_step": "acac* + H* → Hacac*, in the dose and purge of H2. Its barrier on the bare face is 1.18 eV. Made ten times faster both ways, it raises the growth a few cycles later from 0.12 to 0.67, the most of 6 tried that pile up no residue. Over the last 20 of 200 more cycles the mean growth is 0.67 with that haste, and 0.12 without."}}, "optB88-vdW": {"outcomes": {"50 to 100 °C": "no growth of Cu", "125 to 150 °C": "self-limited growth", "175 to 250 °C": "no growth of Cu", "275 to 650 °C": "self-limited growth"}, "°C": [100, 150, 200, 250, 300, 350, 400], "Cu in a cycle": [0.063, 0.41, 0.0059, 0.042, 0.94, 5.5, 5.7], "Cu from the precursor alone, with no sink for its carbon": [0, 0.022, 0, 0, 0, 0.019, 0.014], "Cu from the precursor alone, if its residues can form solids, and its carbon graphite, with no barrier": [0, 0.022, 0, 0, 0, 0.022, 0.019], "still_changing_in_the_last_cycle": "150 to 175 °C", "earlier_cycles_that_did_grow_where_the_last_doesn't,_if_ten_or_more": {"175 °C": 34}, "C left in broken ligands by its first dose": [0.034, 0.45, 4.9, 16, 17, 15, 12], "at_100_°C_where_the_cycles_give_no_growth": {"left_on_each_nm2": {"acac*": 3.0}, "most_limiting_step": "H2* → 2 H*, in the dose and purge of H2. Its barrier on the bare face is 0.67 eV. Made ten times faster both ways, it raises the growth a few cycles later from 0.063 to 0.27, the most of 4 tried that pile up no residue. Over the last 20 of 200 more cycles the mean growth is 0.27 with that haste, and 0.062 without."}}, "RPBE": {"outcomes": {"50 to 650 °C": "no growth of Cu"}, "°C": [100, 150, 200, 250, 300, 350, 400], "Cu in a cycle": [0, 0, 0, 0, 0, 0, 0], "Cu from the precursor alone, with no sink for its carbon": [0, 0, 0, 0, 0, 0, 0], "Cu from the precursor alone, if its residues can form solids, and its carbon graphite, with no barrier": [0, 0, 0, 0, 0, 0, 0], "C left in broken ligands by its first dose": [0, 0, 0, 0, 0, 0, 0], "at_400_°C_where_the_cycles_give_no_growth": {"left_on_each_nm2": {}, "most_limiting_step": "Cu(acac)2* → Cu(acac)* + acac*, in the dose and purge of Cu(acac)2. Its barrier on the bare face is 0.00 eV. Made ten times faster both ways, it raises the growth a few cycles later from 8.5e-08 to 1.4e-07, the most of 24 tried that pile up no residue. Over the last 20 of 200 more cycles the mean growth is 1.4e-07 with that haste, and 8.5e-08 without."}}, "rev-vdW-DF2, if every adsorbate crowds every other": {"50 °C": "no growth of Cu", "75 to 125 °C": "self-limited growth", "150 to 225 °C": "no growth of Cu", "250 to 650 °C": "self-limited growth"}}, "one_simulated_cycle": {"about": "Cycle 4 of rev-vdW-DF2's simulation at 275 °C, on each nm². Only the largest amounts are given.", "doses": [{"dose": "Cu(acac)2", "gases_given_off_less_taken_up": {"CH2CO(g)": 1.1, "Cu(acac)2(g)": -0.98, "Hacac(g)": 0.85, "H2(g)": 0.093, "H2O(g)": 0.039}, "left_after_its_purge": {"CH3C(CH)O*": 5.4, "CH3C(C)O*": 0.16}}, {"dose": "H2", "gases_given_off_less_taken_up": {"H2(g)": -1.1, "CH3CCH(g)": 0.62, "H2O(g)": 0.58, "CH3C(CH2)OH(g)": 0.5}, "left_after_its_purge": {"CH3C(CH)O*": 4.3, "CH3C(C)O*": 0.12, "O*": 0.093, "CH3CC*": 0.057}}]}, "simulated_window_up_to_400_°C": {"rev-vdW-DF2": "50 to 125 and 250 to 400 °C", "r²SCAN+rVV10": "100 to 200 and 275 to 400 °C", "optB88-vdW": "125 to 150 and 275 to 400 °C", "RPBE": "none", "agreement": "The functionals disagree on whether there is one.", "rev-vdW-DF2, if every adsorbate crowds every other": "75 to 125 and 250 to 400 °C", "what the precursor's own deposition leaves of each window if its carbon can also become graphite with no barrier": {"rev-vdW-DF2": "50 to 125 and 250 to 400 °C", "r²SCAN+rVV10": "100 to 200 and 275 to 400 °C", "optB88-vdW": "125 to 150 and 275 to 400 °C"}, "caveat": "Within rev-vdW-DF2's window, a long dose of the precursor by itself favours solid C. It might go on decomposing on that solid, which the model can't show, so a real window may end far lower."}}